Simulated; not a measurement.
{"formula": "Mn7C3", "space_group": "Pnma", "property": "phonon spectrum", "method": {"name": "harmonic phonons by finite displacements in r²SCAN", "program": "Our DFT code for the forces and phonopy 4.13 for the interpolation, with our own scripts for the force constants and sums", "known_error": "In our tests of r²SCAN, 11 of 136 crystals with a measured structure had an imaginary mode, and in 7 crystals whose lowest mode was at 20i to 73i cm⁻¹, VASP's lay within 9 cm⁻¹ of it."}, "notes": ["The force constants are from frozen waves at 8 distinct wavevectors, on a superlattice that is at least 9 Å across. The softest waves were calculated again with more k-points.", "The electrons are smeared by 0.15 eV, which weakens any anomaly that comes from the Fermi surface.", "The zone's boundary is listed only where a wave doubles the cell.", "The k-points can move a metal's low modes far: in our tests a denser mesh raised one by half in one metal, and made a large imaginary one real in another.", "A negative frequency is an imaginary one.", "Wavevectors q are in the reciprocal axes of the conventional cell.", "The remaining notes are on the crystal's structure and ground state.", "r²SCAN can give a metal moments that are too large, or that the real one lacks, and can choose the wrong order.", "r²SCAN's large moments on Mn made several metals' volumes over 5% too large in our tests."], "caution": "Some of these results are doubtful; see the notes after them.", "values": {"has_imaginary_modes": true, "most_imaginary_frequency_cm-1": -51, "most_imaginary_at": "q = (1/2, 0, 0)", "highest_frequency_cm-1": 563, "optical_frequencies_at_gamma_cm-1": [29, 81, 81, 86, 87, 98, 111, 126, 129, 137, 138, 141, 142, 142, 146, 146, 149, 162, 164, 167, 168, 170, 172, 174, 176, 180, 180, 182, 182, 184, 187, 187, 195, 201, 202, 203, 204, 207, 208, 210, 212, 218, 219, 222, 223, 225, 233, 234, 235, 237, 237, 239, 240, 241, 242, 245, 247, 250, 250, 252, 253, 256, 257, 258, 261, 264, 266, 268, 274, 274, 275, 281, 285, 285, 286, 288, 293, 300, 302, 305, 306, 307, 308, 316, 322, 332, 334, 339, 354, 357, 367, 369, 374, 425, 431, 443, 452, 466, 469, 472, 473, 485, 489, 493, 496, 496, 505, 505, 509, 538, 545, 554, 556, 557, 557, 558, 563], "frequencies_at_zone_boundary_cm-1": {"q = (1/2, 0, 0)": [-51, -51, 107, 107, 110, 110, 126, 126, 128, 128, 138, 138, 143, 143, 147, 147, 156, 156, 163, 163, 167, 167, 168, 168, 170, 170, 178, 178, 185, 185, 186, 186, 189, 189, 192, 192, 195, 195, 200, 200, 201, 201, 206, 206, 210, 210, 212, 212, 221, 221, 226, 226, 228, 228, 229, 229, 238, 238, 239, 239, 248, 248, 252, 252, 253, 253, 266, 266, 270, 270, 273, 273, 277, 277, 285, 285, 289, 289, 290, 290, 299, 299, 305, 305, 310, 310, 323, 323, 346, 346, 353, 353, 354, 354, 365, 365, 448, 448, 456, 456, 468, 468, 477, 477, 482, 482, 485, 485, 515, 515, 526, 526, 533, 533, 543, 543, 556, 556, 558, 558], "q = (1/2, 0, 1/2)": [-51, -51, 110, 110, 117, 117, 122, 122, 128, 128, 138, 138, 140, 140, 142, 142, 159, 159, 160, 160, 160, 160, 166, 166, 180, 180, 180, 180, 181, 181, 187, 187, 190, 190, 194, 194, 196, 196, 202, 202, 202, 202, 205, 205, 213, 213, 213, 213, 216, 216, 218, 218, 225, 225, 226, 226, 236, 236, 239, 239, 254, 254, 256, 256, 259, 259, 266, 266, 267, 267, 274, 274, 280, 280, 284, 284, 286, 286, 288, 288, 302, 302, 302, 302, 312, 312, 320, 320, 347, 347, 351, 351, 356, 356, 365, 365, 448, 448, 456, 456, 468, 468, 478, 478, 482, 482, 485, 485, 514, 514, 526, 526, 533, 533, 542, 542, 556, 556, 557, 557], "q = (0, 0, 1/2)": [24, 24, 46, 46, 69, 69, 79, 79, 106, 106, 122, 122, 135, 135, 143, 143, 145, 145, 149, 149, 157, 157, 158, 158, 177, 177, 181, 181, 181, 181, 184, 184, 189, 189, 191, 191, 203, 203, 205, 205, 211, 211, 218, 218, 219, 219, 220, 220, 223, 223, 231, 231, 237, 237, 237, 237, 242, 242, 246, 246, 250, 250, 254, 254, 259, 259, 261, 261, 262, 262, 269, 269, 273, 273, 286, 286, 288, 288, 289, 289, 295, 295, 308, 308, 311, 311, 318, 318, 335, 335, 343, 343, 362, 362, 372, 372, 427, 427, 448, 448, 468, 468, 471, 471, 488, 488, 495, 495, 500, 500, 506, 506, 541, 541, 555, 555, 557, 557, 561, 561], "q = (0, 1/2, 0)": [47, 47, 71, 71, 105, 105, 117, 117, 122, 122, 124, 124, 128, 128, 142, 142, 144, 144, 150, 150, 161, 161, 164, 164, 167, 167, 178, 178, 181, 181, 187, 187, 192, 192, 196, 196, 196, 196, 206, 206, 208, 208, 213, 213, 216, 216, 217, 217, 226, 226, 228, 228, 231, 231, 232, 232, 241, 241, 244, 244, 250, 250, 253, 253, 257, 257, 257, 257, 262, 262, 273, 273, 274, 274, 281, 281, 282, 282, 286, 286, 305, 305, 305, 305, 315, 315, 318, 318, 334, 334, 353, 353, 357, 357, 366, 366, 437, 437, 444, 444, 462, 462, 475, 475, 484, 484, 496, 496, 515, 515, 517, 517, 547, 547, 550, 550, 556, 556, 558, 558], "q = (0, 1/2, 1/2)": [52, 52, 74, 74, 92, 92, 99, 99, 124, 124, 135, 135, 139, 139, 145, 145, 146, 146, 150, 150, 160, 160, 167, 167, 167, 167, 171, 171, 172, 172, 188, 188, 191, 191, 196, 196, 198, 198, 201, 201, 211, 211, 214, 214, 215, 215, 220, 220, 224, 224, 227, 227, 237, 237, 238, 238, 241, 241, 242, 242, 248, 248, 252, 252, 256, 256, 260, 260, 264, 264, 271, 271, 272, 272, 279, 279, 284, 284, 287, 287, 295, 295, 309, 309, 314, 314, 319, 319, 339, 339, 345, 345, 361, 361, 365, 365, 435, 435, 449, 449, 464, 464, 469, 469, 485, 485, 497, 497, 513, 513, 520, 520, 547, 547, 549, 549, 556, 556, 560, 560], "q = (1/2, 1/2, 1/2)": [100, 100, 100, 100, 127, 127, 127, 127, 135, 135, 135, 135, 143, 143, 143, 143, 149, 149, 149, 149, 162, 162, 162, 162, 169, 169, 169, 169, 180, 180, 180, 180, 185, 185, 185, 185, 197, 197, 197, 197, 203, 203, 203, 203, 219, 219, 219, 219, 226, 226, 226, 226, 232, 232, 232, 232, 240, 240, 240, 240, 246, 246, 246, 246, 261, 261, 261, 261, 272, 272, 272, 272, 281, 281, 281, 281, 287, 287, 287, 287, 298, 298, 298, 298, 316, 316, 316, 316, 346, 346, 346, 346, 363, 363, 363, 363, 458, 458, 458, 458, 478, 478, 478, 478, 481, 481, 481, 481, 530, 530, 530, 530, 544, 544, 544, 544, 547, 547, 547, 547], "q = (1/2, 1/2, 0)": [105, 105, 105, 105, 123, 123, 123, 123, 135, 135, 135, 135, 142, 142, 142, 142, 148, 148, 148, 148, 160, 160, 160, 160, 170, 170, 170, 170, 181, 181, 181, 181, 187, 187, 187, 187, 198, 198, 198, 198, 203, 203, 203, 203, 219, 219, 219, 219, 225, 225, 225, 225, 229, 229, 229, 229, 238, 238, 238, 238, 252, 252, 252, 252, 263, 263, 263, 263, 268, 268, 268, 268, 278, 278, 278, 278, 286, 286, 286, 286, 300, 300, 300, 300, 316, 316, 316, 316, 346, 346, 346, 346, 363, 363, 363, 363, 457, 457, 457, 457, 478, 478, 478, 478, 480, 480, 480, 480, 530, 530, 530, 530, 544, 544, 544, 544, 547, 547, 547, 547]}, "dispersion_cm-1": {"(ζ, 0, 0)": {"ζ = 0": [0, 0, 0, 29, 81, 81, 86, 87, 98, 111, 126, 129, 137, 138, 141, 142, 142, "…", 556, 557, 557, 557, 563], "ζ = 1/4*": [-55, 41, 57, 88, 97, 99, 101, 105, 113, 125, 126, 126, 132, 141, 144, "…", 554, 555, 556, 557, 558], "ζ = 1/3*": [-58, -9, 75, 97, 109, 110, 111, 122, 126, 128, 128, 128, 136, 142, 144, 148, "…", 550, 555, 556, 557, 558], "ζ = 1/2": [-51, -51, 107, 107, 110, 110, 125, 125, 128, 128, 138, 138, 143, 143, 147, 147, 156, 156, 163, 163, 167, 167, 168, 168, 170, 170, 178, 178, 185, 185, "…", 526, 526, 533, 533, 543, 543, 556, 556, 558, 558]}, "(0, ζ, 0)": {"ζ = 0": [0, 0, 0, 29, 81, 81, 86, 87, 98, 111, 126, 129, 137, 138, 141, 142, 142, "…", 556, 557, 557, 557, 563], "ζ = 1/6*": [-34, 25, 45, 69, 79, 80, 87, 105, 106, 106, 122, 125, 135, 139, 143, "…", 555, 556, 556, 558, 562], "ζ = 1/4*": [-30, 37, 64, 78, 83, 88, 93, 101, 112, 117, 119, 126, 131, 135, 140, "…", 555, 555, 557, 558, 562], "ζ = 1/2": [47, 47, 71, 71, 105, 105, 117, 117, 122, 122, 124, 124, 128, 128, 142, 142, 144, 144, 150, 150, 161, 161, 164, 164, 167, 167, 178, 178, 181, 181, "…", 517, 517, 547, 547, 550, 550, 556, 556, 558, 558]}, "(0, 0, ζ)": {"ζ = 0": [0, 0, 0, 29, 81, 81, 86, 87, 98, 111, 126, 129, 137, 138, 141, 142, 142, "…", 556, 557, 557, 557, 563], "ζ = 1/4*": [18, 23, 26, 39, 70, 71, 77, 96, 110, 110, 114, 132, 132, 132, 140, "…", 556, 557, 557, 558, 562], "ζ = 1/2": [24, 24, 46, 46, 69, 69, 79, 79, 106, 106, 122, 122, 135, 135, 143, 143, 145, 145, 149, 149, 157, 157, 158, 158, 177, 177, 181, 181, 181, 181, "…", 506, 506, 541, 541, 555, 555, 557, 557, 561, 561]}}, "density_of_states": {"bin_width_cm-1": 40, "percent_of_modes": [0, 2, 4, 10, 15, 16, 14, 11, 5, 2, 1, 6, 5, 8, 0], "percent_imaginary": 0.5}, "mean_frequency_cm-1": null, "zero_point_energy_meV_per_atom": null, "vibrational_entropy_J_per_K_mol_atoms": null, "isochoric_heat_capacity_J_per_K_mol_atoms": null}, "structure": {"cell": {"a": 4.76, "b": 7.096, "c": 12.116}, "sites": [["Mn", "4c", 0.0843, 0.25, 0.1271], ["Mn", "4c", 0.2825, 0.25, 0.6943], ["Mn", "4c", 0.2703, 0.25, 0.9117], ["Mn", "8d", 0.0659, 0.0643, 0.307], ["Mn", "8d", 0.2505, 0.564, 0.0155], ["C", "4c", 0.468, 0.25, 0.0623], ["C", "8d", 0.0475, 0.0262, 0.86]], "relaxed_in": "r²SCAN", "starting_structure": "a measured one from the Crystallography Open Database"}, "ground_state": {"method": "r²SCAN", "program": "our DFT code", "energy_above_hull_meV_per_atom": 86, "magnetic_order": "antiferromagnetic"}, "notes_on_the_results": {"notes": ["There are imaginary modes at 2 of the 8 wavevectors that were calculated. The lowest calculated mode is 51i cm⁻¹ at q = (1/2, 0, 0). It has 76% of its kinetic energy on Mn and 24% on C, and moves the atoms mostly along b. C moves furthest. So in r²SCAN the crystal would distort at 0 K, but that functional can invent such a mode in a magnetic metal. In our test it gave a stable ferromagnet (hcp Co) a mode of about 250i cm⁻¹ in two codes, where PBEsol has a real one at 266 cm⁻¹.", "The sums over the modes don't count as values, since they need every mode to be real. With every imaginary mode, which is 0.5% of all, taken as a real one of the same size, the sums over the zone give a mean frequency of 277 cm⁻¹, a zero-point energy of 51.6 meV per atom, and at 298 K an entropy of 22.8 and a heat capacity of 21.1 J/(K·mol of atoms). The lowest gap in the spectrum runs from 323 to 331 cm⁻¹.", "The forces are those of its calculated antiferromagnetic order at 0 K.", "The dispersion's lines are in the reciprocal axes of the conventional cell, and run from Γ up to the wave that doubles the primitive cell. A point with * is interpolated, which is least sure for the lowest branches, and can make a real mode imaginary. On a superlattice under 10 Å across, a low mode with * can be off by half or more, as one was in our test of HfVGe. A mode with * that lies below the lowest calculated one may be the interpolation's own error. Only the lowest and the highest modes are listed, and … stands for the rest.", "The remaining notes are on the crystal's structure and ground state.", "Its volume ends 8% larger than in the measured structure from which it began, which is beyond the usual error."]}, "run_times": {"this_property": ["Our DFT code, r²SCAN single point, 148 runs (spin-polarised): from 2.3 min (40 atoms, 96 k-points) to 13 min (80 atoms, 48 k-points) on 16 vCPUs (AMD EPYC), summing to 17 h.", "Our DFT code, r²SCAN single point, 52 runs (80 atoms, 144 k-points, spin-polarised): 7.2 to 13 min each on 32 vCPUs (AMD EPYC), summing to 7.7 h.", "phonopy, phonon spectrum and thermal properties from given force constants (40 atoms): 3 s on 4 vCPUs (AMD EPYC).", "phonopy, phonon density of states from given force constants (40 atoms): 2 s on 4 vCPUs (AMD EPYC).", "phonopy, phonon dispersion from given force constants (40 atoms): 2 s on 4 vCPUs (AMD EPYC).", "Together these used 519 vCPU-hours."]}}